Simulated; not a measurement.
{"formula": "Hf3NbGa2", "space_group": "Cmmm", "property": "electric field gradients and quadrupole couplings", "method": {"name": "r²SCAN", "program": "dft", "known_error": "In our tests on 74 crystals, 83 quadrupole couplings of various elements lay typically 10% from the measured ones, and within 25% four times in five, though small ones can be far off."}, "notes": ["The gradients are for atoms at rest. Vzz is the tensor's principal value of largest size. A coupling is the size of eQVzz/h, for the isotope's tabulated quadrupole moment Q (Stone, IAEA, INDC(NDS)-0833, 2021). A site's number counts its element's sites in the structure's order.", "Spin–orbit coupling is left out, which can move the gradients at and beside Hf. In our tests it moved some heavy elements' by next to nothing, and Bi's in Bi₂Se₃ by over half."], "caution": "Some of these results are doubtful; see the notes after them.", "values": {"sites": {"Hf1": {"Vzz_1e21_V_per_m2": -12.4, "asymmetry": 0.64, "isotope": "177Hf", "quadrupole_coupling_size_MHz": 1011, "highest_NQR_line_MHz": 207}, "Hf2": {"Vzz_1e21_V_per_m2": -9.91, "asymmetry": 0.1, "isotope": "177Hf", "quadrupole_coupling_size_MHz": 808, "highest_NQR_line_MHz": 173}, "Nb": {"Vzz_1e21_V_per_m2": 5.49, "asymmetry": 0.36, "isotope": "93Nb", "quadrupole_coupling_size_MHz": 42.5, "highest_NQR_line_MHz": 7.0}, "Ga": {"Vzz_1e21_V_per_m2": 1.8, "asymmetry": 0.06, "Vzz_axis": "along b", "isotope": "69Ga", "quadrupole_coupling_size_MHz": 7.45, "highest_NQR_line_MHz": 3.73}}}, "structure": {"cell": {"a": 4.413, "b": 13.885, "c": 3.668}, "sites": [["Hf", "2a", 0, 0, 0], ["Hf", "4i", 0, 0.3289, 0], ["Nb", "2c", 0.5, 0, 0.5], ["Ga", "4j", 0, 0.1545, 0.5]], "relaxed_in": "r²SCAN", "starting_structure": "a calculated one from the Alexandria database"}, "ground_state": {"method": "r²SCAN", "program": "dft", "energy_above_hull_meV_per_atom": 79, "magnetic_order": "none"}, "notes_on_the_results": {"notes": ["By Löwdin's projections, Ga's p orbital along the axis of Vzz holds 0.84 electrons, and the two across it 0.86 each on average. These counts move charge from anions to cations, so they compare only between sites with like neighbours, and to about 0.03 electron. In our tests an imbalance of under 0.2 electron followed the gradient poorly.", "At Hf1, Hf2 and Nb, a coarser mesh of k-points may change the gradient by up to a quarter, or by 0.04 × 10²¹ V/m² where it is small."]}, "run_times": {"this_property": ["r²SCAN single point with electric field gradients (6 atoms, 3,528 k-points): 25 s on 16 vCPUs (AMD EPYC).", "r²SCAN single point with electric field gradients (6 atoms, 1,728 k-points): 44 s on 4 vCPUs (AMD EPYC).", "r²SCAN single point (6 atoms, 792 k-points): 28 s on 4 vCPUs (AMD EPYC).", "Together these used 11 vCPU-minutes."]}}